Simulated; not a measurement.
{"formula": "CaFe2(P2O7)2", "space_group": "P-1", "property": "surface energy and band edges", "of": {"face": "(0 0 1)", "termination": "half a plane of Fe, with O at 0.55 Å beneath it as cut"}, "method": {"name": "r²SCAN+U (U = 2.5 eV on Fe) on a slab", "program": "dft"}, "notes": ["The cut leaves half of one plane on each side, and a face that ends in a whole plane can have very different values.", "The cut breaks 9.3 Fe–O (1.94 to 2.15 Å) bonds per nm², for the two new faces together.", "With a U, the d or f electrons at a face may have several states, and no other was sought.", "The slab is bare and stoichiometric. A learned potential (PET-OMat) chose its cut and starting positions, from which r²SCAN+U relaxed it, with its middle held.", "The remaining notes are on the crystal's structure and ground state.", "In our tests on oxides, the gap in r²SCAN with a U missed measured ones by 0.5 eV on average, and was about as often too wide as too narrow.", "r²SCAN+U can choose the wrong magnetic order, or give one to a crystal that really has none."], "caution": "Some of these results are doubtful; see the notes after them.", "structure": {"cell": {"a": 4.794, "b": 7.06, "c": 7.817, "alpha": 89.41, "beta": 88.05, "gamma": 72.41}, "sites": [["Ca", "1a", 0, 0, 0], ["Fe", "1b", 0, 0, 0.5], ["Fe", "1e", 0.5, 0.5, 0], ["P", "2i", 0.0408, 0.3802, 0.2452], ["P", "2i", 0.3852, 0.2189, 0.7112], ["O", "2i", 0.0912, 0.2039, 0.3612], ["O", "2i", 0.1014, 0.6604, 0.9191], ["O", "2i", 0.1842, 0.0863, 0.7224], ["O", "2i", 0.1885, 0.438, 0.6615], ["O", "2i", 0.3188, 0.4331, 0.2076], ["O", "2i", 0.385, 0.8276, 0.4295], ["O", "2i", 0.5071, 0.2289, 0.8902]], "relaxed_in": "r²SCAN+U (U = 2.5 eV on Fe)", "starting_structure": "a guess, made by putting other elements into another crystal's structure, and relaxing or resizing it with learned potentials", "slab": {"atoms": 84, "thickness_A": 15.6, "surface_cell": {"a": 7.06, "b": 9.59, "gamma": 107.6}}}, "values": {"surface_energy_J_per_m2": null, "ionisation_energy_eV": null, "electron_affinity_eV": null}, "ground_state": {"method": "r²SCAN+U", "program": "dft", "energy_above_hull_meV_per_atom": 0, "magnetic_order": "ferrimagnetic"}, "notes_on_the_results": {"notes": ["More than 3.5 Å below the face, neighbouring atoms move 0.6 Å against each other as the slab relaxes, so it may no longer be a piece of this crystal. So its figures are unreliable, and none is given as a value.", "The remaining notes are on the crystal's structure and ground state.", "Its opposed Fe moments are equal, as in an antiferromagnet, and it counts as ferrimagnetic only because no symmetry relates their sites."], "on_the_method": {"known_error": "None applies, since it gives no value."}}, "run_times": {"this_property": ["The learned potential PET-OMat, first guess at the structure, which DFT may not use (21 atoms): 10 s on 4 vCPUs (AMD EPYC).", "The learned potential PET-OMat, screening and relaxations of candidate slabs, 4 runs (at most 96 atoms): from 3.2 min (1 face) to 16 min (14 faces) on 16 vCPUs (AMD EPYC), summing to 29 min.", "r²SCAN+U relaxation in a fixed cell, 7 runs (spin-polarised, cell with vacuum): from 1.7 min (63 atoms, 8 k-points, 9 steps) to 3.6 min (84 atoms, 6 k-points, 14 steps) on 16 vCPUs (AMD EPYC), summing to 18 min.", "r²SCAN+U single point, 19 runs (spin-polarised): from 9 s (21 atoms, 54 k-points) to 16 min (84 atoms, 72 k-points, cell with vacuum) on 16 vCPUs (AMD EPYC), summing to 36 min.", "r²SCAN+U single point with band energies, 4 runs (spin-polarised): from 7 s (21 atoms, 30 k-points, bands at 1 k-point) to 4.2 min (126 atoms, 6 k-points, bands at 17 k-points, cell with vacuum) on 16 vCPUs (AMD EPYC), summing to 11 min.", "HSE06 single point with band energies (21 atoms, 30 k-points, bands at 5 k-points, spin-polarised): 43 s on 16 vCPUs (AMD EPYC).", "HSE06 single point, 3 runs (spin-polarised, cell with vacuum): from 2.2 min (84 atoms, 2 k-points) to 3.9 min (84 atoms, 4 k-points) on 16 vCPUs (AMD EPYC), summing to 9.8 min.", "Together these used 28 vCPU-hours.", "These runs were for 5 cuts of its faces together."]}}